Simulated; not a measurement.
{"formula": "KNaSeO3", "space_group": "P-3m1", "property": "effective masses", "method": {"name": "r²SCAN without spin–orbit coupling or phonons, as the bare bands' conductivity masses, averaged over each edge's carriers at 300 K", "program": "The DFT code and BoltzTraP2 26.3.1", "known_error": "We have no test on bands as narrow as its holes', whose masses depend strongly on the functional, and whose real carriers often hop as small polarons, while in our tests the electrons' masses of 12 semiconductors were 8% off HSE06's."}, "notes": ["A carrier's mass is the harmonic mean over directions.", "The distance to the next band is the least at one k-point, among the states within 0.1 eV of the edge.", "Coordinates of k are in the reciprocal axes of the conventional cell.", "The remaining notes are on the crystal's structure and ground state.", "The gap in r²SCAN is typically 20 to 30% too narrow, by our tests."], "values": {"electron_mass_mₑ": 1.2, "electron_masses_by_direction_mₑ": {"in the ab plane": 1.2, "along c": 1.4}, "electron_density_of_states_mass_mₑ": 1.9, "effective_density_of_conduction_states_at_300_K_per_cm3": 6.4e+19, "conduction_bottom_at": "K", "distance_to_the_next_conduction_band_eV": 0.91, "hole_mass_mₑ": 6.4, "hole_masses_by_direction_mₑ": {"in the ab plane": 25, "along c": 2.6}, "hole_density_of_states_mass_mₑ": 13, "effective_density_of_valence_states_at_300_K_per_cm3": 1.2e+21, "valence_top_at": "near k = (0.08, 0.08, 0.5)", "distance_to_the_next_valence_band_eV": 0.04}, "structure": {"cell": {"a": 5.775, "c": 6.527}, "sites": [["K", "2d", "1/3", "2/3", 0.1446], ["Na", "1a", 0, 0, 0], ["Na", "1b", 0, 0, 0.5], ["Se", "2d", "1/3", "2/3", 0.6506], ["O", "6i", 0.18, 0.82, 0.7614]], "relaxed_in": "r²SCAN", "starting_structure": "a calculated one, made by putting other elements into a structure from the Materials Project or the Crystallography Open Database and relaxing it with the learned potential PET-OMat"}, "ground_state": {"method": "r²SCAN", "program": "dft", "energy_above_hull_meV_per_atom": 0, "magnetic_order": "none"}, "run_times": {"this_property": ["r²SCAN single point with band energies, 2 runs (12 atoms, 4×4×4 k-mesh): 4 s (bands at 1 k-point) and 7 s (bands at 42 k-points) on 4 vCPUs.", "r²SCAN single point with band energies, 3 runs (12 atoms, 4×4×4 k-mesh): from 8 s to 13 s (both of those: bands at 320 k-points) on 16 vCPUs (Intel Xeon), summing to 31 s.", "BoltzTraP2, band interpolation and Boltzmann transport (12 atoms, 6 bands, 198 irreducible k-points): 8 s on 4 vCPUs (AMD EPYC).", "Together these used 9.5 vCPU-minutes."]}}